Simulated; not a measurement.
{"formula": "LiOH·H2O", "space_group": "C2/m", "property": "lattice thermal conductivity", "of": {"temperature_K": 600}, "method": {"name": "the phonons' Boltzmann equation with three-phonon, four-phonon and isotope scattering, and wave-like tunnelling between branches, on forces from r²SCAN+rVV10", "program": "The DFT code, phono3py 4.13 and FourPhonon 1.3, with our own scripts for the force constants", "known_error": "In our tests near 300 K, some in PBEsol, crystals that were too anharmonic for this method or had imaginary modes came out at 0.3 to 4 times the measured value."}, "notes": ["An element's sites are numbered in the order in which the structure lists them.", "Wavevectors q are in the reciprocal axes of the conventional cell.", "The remaining notes are on the crystal's structure and ground state.", "The gap in r²SCAN+rVV10 is typically 20 to 30% too narrow, by our tests."], "caution": "Some of these results are doubtful; see the notes after them.", "values": {"conductivity_W_per_m_K": null}, "structure": {"cell": {"a": 7.25, "b": 8.208, "c": 3.127, "beta": 109.18}, "sites": [["Li", "4g", 0, 0.1524, 0], ["O", "4h", 0, 0.2934, 0.5], ["O", "4i", 0.2158, 0, 0.0976], ["H", "4i", 0.2396, 0, 0.8108], ["H", "8j", 0.1127, 0.3686, 0.6457]], "relaxed_in": "r²SCAN+rVV10", "starting_structure": "a measured one from the Crystallography Open Database"}, "ground_state": {"method": "r²SCAN+rVV10", "program": "dft", "energy_above_hull_meV_per_atom": 0, "magnetic_order": "none"}, "notes_on_the_results": {"notes": ["The conductivity isn't settled, since in displacements as large as thermal motion's at 600 K the cubic forces are 33.5% of the harmonic ones, and we trust force constants of the lattice at rest only up to 30%. The fitted force constants give no imaginary phonon.", "The calculation gives its phonons a mean width of 26.9% of their frequencies, counting none as over 100%, which is too wide for the method, whose limit is 8%. That width may be the method's error, since the crystal has stiff bonds, with phonons up to 3739 cm⁻¹, and where such bonds swing, as in a molecular ion, this method can overstate four-phonon scattering. Without four-phonon scattering, whose calculated rates are unsure once they are so high, the mean width would be 5.0%. Much of the heat would pass by tunnelling between modes, which this method overestimates in a crystal of weakly bound layers, chains or molecules. The solution itself came to 4.12 W/(m K), as a mean over directions. That and the figures below may be far off, and count as no values. In our tests, crystals that were too anharmonic mostly came out at 0.4 to 0.9 times their measured conductivities, but CuI at 4 times. The force constants were fitted to the forces in 118 randomly displaced supercells, with Born charges found by perturbation theory with r²SCAN.", "By direction, the solution came to 3.83 W/(m K) along a, 3.41 along b and 4.95 along c, and its principal values are 3.41, 3.83 and 5.11. The lowest lies along b. The lowest isn't settled, since much of it is tunnelling between modes, which this method overestimates across weakly bound layers or chains. The middle principal value, 3.83, may be too high, since 65% of it is tunnelling between modes, which this method overestimates across weakly bound chains or molecules.", "The heat capacity is 3.90 MJ/(m³ K). In displacements as large as classical thermal motion's, the cubic forces are 33% of the harmonic ones. The strongest bonds set that figure, which says little of a loosely held atom. Over all the modes, most of which carry little heat, the phonons' widths are on average 26.9% of their frequencies, and would be 5.0% without four-phonon scattering. Four-phonon collisions make 46% of the scattering of those that carry the heat.", "Half of the heat is carried by phonons below 97 cm⁻¹, and nine tenths below 248, in a spectrum that reaches 3739 and whose widest gap runs from 1756 to 2807. Half is carried by free paths of over 2.7 nm, in modes that hold 2.0% of the heat capacity. Half is carried by phonons that are faster than 3.4 km/s, and half by those that live longer than 0.81 ps. These medians follow whichever modes still carry the heat, so more scattering can raise them.", "By frequency, in steps of 50 cm⁻¹ from zero, the shares of the heat are 16, 36, 22, 10, 7, 4 and 3%, with 3% above 350. By branch, counted from the lowest at each wavevector, the first 6 carry 20, 25, 23, 9, 5 and 4%, and the other 30 together 15%.", "These are the 8 modes with the largest shares of the heat on this mesh of 650 wavevectors, each with its number of equivalent wavevectors, its frequency, speed and lifetime, and their joint share: branch 3 at q = (0, 1/5, 0), ×2, 58 cm⁻¹, 7.0 km/s, 5.8 ps, 4.3%; branch 3 at q = (0, 0, 1/13), ×2, 50 cm⁻¹, 5.5 km/s, 5.8 ps, 2.8%; branch 3 at q = (1/5, 0, 0), ×2, 66 cm⁻¹, 6.5 km/s, 2.8 ps, 2.1%; branch 3 at q = (0, 1/5, 1/13), ×4, 78 cm⁻¹, 6.3 km/s, 1.8 ps, 1.9%; branch 2 at q = (1/5, 1/5, 0), ×4, 45 cm⁻¹, 3.4 km/s, 5.2 ps, 1.7%; branch 3 at q = (1/5, 1/5, 0), ×4, 88 cm⁻¹, 6.2 km/s, 1.4 ps, 1.5%; branch 3 at q = (1/5, 1/5, −1/13), ×4, 76 cm⁻¹, 5.3 km/s, 1.8 ps, 1.5%; branch 1 at q = (0, 1/5, 1/13), ×4, 35 cm⁻¹, 3.1 km/s, 5.4 ps, 1.4%. The modes nearest Γ also stand for the longer waves that the mesh misses, so their shares, and those of the lowest frequencies, depend on the mesh. The four-phonon rates are sampled at random, so the lifetime and share of a mode that is scattered mostly that way can be far off.", "It would be 46% higher without four-phonon scattering, the same with one isotope of each element, and the same by relaxation times, which treat every collision as resisting the flow. Tunnelling between modes gives 61% of it, or 2.5 W/(m K), which is left out of the shares of the heat above. Our own correction for the longest sound waves, which phono3py's mesh samples poorly, gives 5% of the conductivity. In grains of 100 nm, whose walls scatter every phonon, it is 4.00 W/(m K), or 97% as much. Of the heat in those grains, tunnelling aside, half is carried below 103 cm⁻¹ and nine tenths below 252, and the lowest three branches carry 65%. Tunnelling isn't calculated again for the mean values without four-phonon scattering, with one isotope of each element and in grains, but is held at 2.5 W/(m K).", "By the fitted force constants, the lowest optical mode at Γ is 82 cm⁻¹, with 84% of its kinetic energy on O (43% on O1 and 41% on O2); and the lowest mode of the waves that double the cell, at q = (1/2, 1/2, 0), is 69 cm⁻¹, moving the atoms mostly along c, with 77% of its kinetic energy on O (43% on O1 and 34% on O2) and 18% on Li.", "At 600 K its phonons are strongly damped. Heat then also shifts their frequencies, which is left out, and can change the value by a third or more. The widths and the four-phonon share may be too high, and the conductivity too low, since the crystal has stiff bonds, with phonons up to 3739 cm⁻¹, and where such bonds swing, as in a molecular ion, this method can overstate four-phonon scattering. Hydrogen's zero-point motion is large, and its effect on the force constants is left out. In our test, r²SCAN gave LiH 1.5 times its measured conductivity, and NaH 3 times a pressed pellet's.", "A separate calculation of its harmonic spectrum, by frozen waves, found no imaginary mode at its own wavevectors.", "The remaining notes are on the crystal's structure and ground state.", "Learned potentials relaxed some other structures of this formula and put them higher, and DFT didn't calculate them, so one may still be lower."]}, "run_times": {"this_property": ["Drawing of randomly displaced supercells: 2 s on 4 vCPUs (AMD EPYC).", "r²SCAN+rVV10 single point, 80 runs: from 5 s (60 atoms, 2×2×2 k-mesh) to 10 s (60 atoms, 12 k-points) on 16 vCPUs (AMD EPYC), summing to 8.7 min.", "r²SCAN+rVV10 single point, 42 runs: from 6 s (36 atoms, 12 k-points) to 12 s (60 atoms, 6 k-points) on 4 vCPUs (AMD EPYC), summing to 5.6 min.", "r²SCAN DFPT permittivity and Born charges with their ground state (12 atoms, 112 k-points, further k-points of its own for the field's response): 8 s on 16 vCPUs (AMD EPYC).", "phono3py and FourPhonon, phonon Boltzmann transport with three-phonon scattering and randomly sampled four-phonon processes, after a fit of force constants to given forces (12 atoms, 650 three-phonon q-points): 4.7 min on 16 vCPUs (Intel Xeon).", "Together these used 4.0 vCPU-hours."]}}